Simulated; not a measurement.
{"formula": "Sr5ZnIn2", "space_group": "Pbam", "property": "relaxed structure and formation energy", "method": {"name": "r²SCAN", "program": "dft", "known_error": "On alloys and other crystals with few anions or none in our tests, it missed measured formation enthalpies by 0.05 eV per atom and volumes by 1.5% on average. Its competing phases and elements may have used any of our builds. Put on one zero, their energies agreed within 0.13 meV per atom in nine of ten, but about one magnetic run in fifty ended in another state."}, "notes": ["A learned potential took the relaxation's first steps, and DFT finished it. No distortion of lower symmetry was looked for, except any that an order of spins or orbitals brings, so the crystal may be unstable against one.", "The hull is built from a list of measured and predicted phases of these elements, in the same method. Most of those were relaxed by a learned potential and then loosely by DFT, which in a few left the potential's cell as it was.", "A label such as Sr1 counts that element's sites, in the structure's order.", "The formation energy is relative to fcc Sr (ferromagnetic in r²SCAN, unlike the real metal; the moments lower that metal by about 8 meV per Sr atom), hcp Zn and tetragonal In.", "Our list of phases has no other structure of this formula, so none was compared."], "caution": "Some of these results are doubtful; see the notes after them.", "structure": {"cell": {"a": 7.375, "b": 13.797, "c": 5.717}, "sites": [["Sr", "2a", 0, 0, 0], ["Sr", "4g", 0.1384, 0.2826, 0], ["Sr", "4h", 0.1621, 0.6063, 0.5], ["Zn", "2c", 0, 0.5, 0], ["In", "4h", 0.1356, 0.8697, 0.5]], "relaxed_in": "r²SCAN", "before_relaxation": {"source": "a calculated one from the Alexandria database", "space_group": "Pbam", "cell": {"a": 7.395, "b": 13.911, "c": 5.717}, "sites": [["Sr", "2a", 0, 0, 0], ["Sr", "4g", 0.1339, 0.281, 0], ["Sr", "4h", 0.1635, 0.6055, 0.5], ["Zn", "2c", 0, 0.5, 0], ["In", "4h", 0.138, 0.8674, 0.5]]}}, "values": {"formation_energy_eV_per_atom": -0.33, "energy_above_hull_meV_per_atom": 48, "cohesive_energy_eV_per_atom": 2.24, "band_gap_eV": 0.0, "states_at_fermi_level_per_eV_per_atom": 0.23, "unenhanced_sommerfeld_coefficient_mJ_per_K2_per_mol_of_atoms": 0.55, "density_g_per_cm3": 4.19, "volume_Å3_per_atom": 36.35, "magnetic_order": "none", "dimensions_of_bonding": 3, "is_polar": false, "nearest_neighbours_Å": {"Sr–Zn": 3.17, "Sr–In": 3.51}, "neighbours": {"Sr1": "4 In at 3.52 Å, 2 Zn at 3.69 Å and 8 Sr (2 at 4.01, 2 at 4.03 and 4 at 4.07 Å)", "Sr2": "1 Zn at 3.17 Å, 4 In (2 at 3.52 and 2 at 4.08 Å) and 8 Sr at 3.80 to 4.03 Å", "Sr3": "2 Zn at 3.43 Å, 4 In at 3.51 to 3.90 Å and 7 Sr at 3.78 to 4.07 Å", "Zn": "8 Sr (2 at 3.17, 4 at 3.43 and 2 at 3.69 Å) [cube]", "In": "10 Sr at 3.51 to 4.08 Å"}, "lowest_mixture_of_other_formulas": [{"formula": "Sr28In11", "space_group": "Imm2", "share_of_atoms": 0.636, "formation_energy_eV_per_atom": -0.388, "structure_is_from": "the Materials Project"}, {"formula": "SrZn2", "space_group": "Imma", "share_of_atoms": 0.188, "formation_energy_eV_per_atom": -0.246, "structure_is_from": "the Materials Project"}, {"formula": "Sr3In2", "space_group": "C2/c", "share_of_atoms": 0.177, "formation_energy_eV_per_atom": -0.484, "structure_is_by_analogy": true}], "energy_above_that_mixture_meV_per_atom": 48}, "notes_on_the_results": {"notes": ["The states at the Fermi level are averaged over about 0.1 eV. Its bands overlap so little that this average may be what gives it most of them, so they and the Sommerfeld coefficient are only rough.", "No moments survive from a start with parallel spins.", "It has no gap, as the valence and conduction bands overlap, by at least 0.17 eV."]}, "run_times": {"relaxation_and_ground_state": ["The learned potential PET-MAD, first guess at the structure, which DFT may not use (16 atoms): 13 s on 4 vCPUs (Intel Xeon).", "r²SCAN single point, 2 runs (16 atoms): 15 s (60 k-points, light settings) and 41 s (16 k-points, spin-polarised) on 4 vCPUs (AMD EPYC).", "r²SCAN single point (16 atoms, 60 k-points, spin-polarised, light settings): 13 s on 16 vCPUs (AMD EPYC).", "r²SCAN relaxation, 2 runs (16 atoms): 19 s (168 k-points, 2 steps) and 24 s (105 k-points, 6 steps) on 16 vCPUs (AMD EPYC).", "r²SCAN single point with band energies, 3 runs (16 atoms, 80 k-points): from 14 s (bands at 25 k-points) to 18 s (bands at 112 k-points) on 16 vCPUs (AMD EPYC), summing to 49 s.", "Together these used 33 vCPU-minutes."]}}